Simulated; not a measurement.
{"formula": "CoRuAl2", "space_group": "P4/mmm", "property": "optical response and colour of a metal", "method": {"name": "r²SCAN", "program": "dft", "known_error": "In our tests on 21 metals, its reflectance near 633 nm missed the measured one by 4 percentage points in the median, but by 19 to 28 in copper, TiN and AuAl₂, and in an earlier test by 38 in VN."}, "notes": ["The spectrum is that of independent particles, without local fields or spin–orbit coupling. The free electrons' damping isn't calculated, but taken as 0.1 eV. The transitions between bands are smeared by 0.1 eV, and their lifetimes, which would smooth peaks and dips, are left out.", "A reflectance is a flat surface's at normal incidence, and the colour is that of its mirror reflection in daylight. They and ε are means over polarisations. The film is free-standing and has that mean ε, and the sunlight is AM1.5G. The sphere is far smaller than the wavelength, and a value for a range is a mean over photon energy. The dip is the lowest clear local minimum from 390 to 750 nm, and its place is only rough.", "These are the figures of the magnetic order that is given, and can change much with that order. The plasma energy and colour can be far off if the moments are false.", "The lowest plasmon is taken as the first energy at which ε₁ rises through zero with an ε₂ under 2, or under 5 if that zero is sharp. The strongest peak of energy loss can lie far higher. Over 8 eV ε₁ often grazes zero, so the plasmon can be many eV wide, and another zero could have counted. Its energy hasn't been tested against measurement.", "The remaining notes are on the crystal's structure and ground state.", "r²SCAN puts the magnetic metals Cr, Fe and Co too low in energy beside many of their compounds, so one that has been made can seem unstable, most of all where that element is among its competing phases."], "caution": "The crystal's structure or ground state is in some doubt; see the notes after the results.", "values": {"unscreened_plasma_energy_of_free_electrons_eV": 4.57, "polarisation_of_plasmon_and_onset": "along c", "lowest_plasmon_eV": 20.98, "interband_onset_eV": null, "reflectance_percent": {"450 nm": 46, "550 nm": 50, "633 nm": 45, "650 nm": 44}, "permittivity_at_633_nm": {"ε1": 4.5, "ε2": 15}, "dip_in_reflectance": {"wavelength_nm": 670, "reflectance_percent": 43}, "interband_ε2": {"0.5 eV": 57, "0.75 eV": 39, "1 eV": 26, "1.25 eV": 17, "1.5 eV": 12, "2 eV": 16, "3 eV": 10, "5 eV": 4.4}, "colour_CIELAB": {"L*": 75, "a*": -4, "b*": 3, "C*": 5}, "sunlight_absorbed_by_an_opaque_piece_percent": 44, "daylight_through_a_10_nm_film_percent": 28, "width_of_hyperbolic_range_eV": null, "absorption_of_a_small_sphere_in_water_um2_per_um3": {"400 to 700 nm": 18, "700 to 1350 nm": 8.4}, "mean_interband_ε2_from_800_to_2500_nm": 29}, "structure": {"cell": {"a": 4.095, "c": 2.974}, "sites": [["Co", "1a", 0, 0, 0], ["Ru", "1c", 0.5, 0.5, 0], ["Al", "2e", 0, 0.5, 0.5]], "relaxed_in": "r²SCAN", "starting_structure": "a calculated one from the Open Quantum Materials Database"}, "ground_state": {"method": "r²SCAN", "program": "dft", "energy_above_hull_meV_per_atom": 9, "magnetic_order": "antiferromagnetic"}, "notes_on_the_results": {"notes": ["The free electrons' plasma energy is 4.57 eV (4.4 across c and 5.0 along c). The plasmon is given for light polarised along c, where the crystal conducts best. That polarisation's ε₁ first rises through zero at 1.72 eV, but with an ε₂ of 11 that is too damped to count as a plasmon. The lowest zero that is sharp, or has little loss, is the plasmon at 20.98 eV.", "Up to 8 eV, the mean ε₂ of the transitions between bands has local peaks of 17 at 2.2 eV and 10 at 6.5 eV. For light polarised along c, the ε₂ of the transitions between bands is already over 1 at 0.3 eV, the lowest energy that is looked at, so no onset is given. A clear window, in which it stays under 1 just above the plasmon, is looked for only where the plasmon lies under 5 eV.", "At 633 nm, depending on the polarisation, the reflectance runs from 41 to 49%, a contrast of 8 points.", "Between 0.5 and 5 eV, a small sphere of it in water absorbs with its most prominent peak at 4.24 eV, where its cross-section for each volume is 54 μm² per μm³ and ε is 0.14 + 5.8i for the polarisation that absorbs most. The sphere's plasmon needs ε₁ near −3.5 and a small ε₂.", "From 2.13 eV to 3.21 eV, ε₁ is negative for one polarisation and positive for another, and that is the widest of several such stretches. But to count as hyperbolic it has to be larger in size than ε₂ in both, and no such range is 0.05 eV wide. Within that stretch it comes nearest at 2.52 eV, where ε is −1.4 + 13i across c and 0.97 + 13i along c.", "The order of its spins splits polarisations that the structure makes alike, so its contrast between polarisations and any hyperbolic range may owe something to that order, and aren't given as values.", "The remaining notes are on the crystal's structure and ground state.", "The crystal lies 9 meV per atom above another structure of this formula, one from the Materials Project in space group Fm-3m.", "DFT often gives a metal weak moments that the real one lacks, so this one's may not be real."]}, "run_times": {"this_property": ["r²SCAN single point with independent-particle optics (8 atoms, 2,048 k-points, 94 bands, k·p interpolation between the k-points, spin-polarised): 3.1 min on 16 vCPUs (Intel Xeon)."]}}